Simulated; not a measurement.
{"material": "amorphous Nd₀.₉La₀.₁O₁.₅ on 4H-SiC", "family": "amorphous insulators on GaN and silicon carbide", "design": {"channel": "4H-SiC", "host": "Nd", "guest": "La", "share": 0.1, "nitrogen": 0}, "what": "one periodic stack of partly crystallised Nd₀.₉La₀.₁O₁.₅ and 4H-SiC(0001), with two interfaces", "formula": "La3Nd31C120H24O63Si120", "method": "Quenched from the melt with the learned potential PET-MAD, and partly relaxed in r²SCAN (our DFT code) with the channel's inner planes held. The barriers use this stack's line-up, HSE06 edges for the channel, and dielectric-dependent PBE0 edges for the vibrating glass. The channel is two mirrored halves, whose backs are capped with hydrogen and face each other across a gap.", "check_against_measurements": {"summary": "Barriers for holes were compared with 18 photoemission values from three groups, mostly of simple oxides on GaN. A change of insulator within one group's values was 0.63 eV off, against 1.03 eV for predicting no change, but among the metal oxides alone it was hardly better than predicting no change. Barriers for electrons failed the same check (1.6 eV off, no better than no change), and oxynitrides, the interface's own dipole and the other properties are unchecked.", "properties": {"barrier for holes": {"bar": "missed, with an error in a change of 0.63 eV, where 0.5 was allowed and predicting no change gives 1.03", "least_change_taken_as_resolved": "0.65 eV"}}, "failed": {"barrier for electrons": "an error in a change of 1.63 eV, against a bar of 0.50 and 1.60 for predicting no change"}}, "known_limit": "Against 12 measured cases on GaN and SiC, ten of this method's conduction edges were within about 0.8 eV, as often high as low. MgO's was about 3 eV too low, and that of an oxide of Al and Ti 1.5 eV too high. So a change in the barrier for electrons between insulators was no better than predicting none. Where our DFT code holds a lanthanide's 4f shell in the core, it uses pslibrary's PAW files with an added f projector. That projector was set by agreement with VASP, so a repeat in VASP isn't wholly independent.", "caveats": ["The learned potential treated Nd as La. DFT has Nd with its 4f shell in the core, so the edges leave out any 4f levels.", "By our own rule, a cell is partly crystallised if its cations' strongest Bragg peak is over half a perfect crystal's. Glassy ones have 0.15 to 0.4 of it, and some lie between.", "The hybrid's gaps of these glasses can miss those of real films by about 2 eV either way. Silica's is 9.9 eV against a measured 8.9 (Afanas'ev and Stesmans, 2000), and MgO's barriers on GaN are 2.3 eV for holes and 0.1 for electrons, against a measured 1.2 and 2.8 (Supardan and colleagues, 2019)."], "caution": "Some of these results are doubtful; see the notes after them.", "quench_ps": 13.8, "partly_crystallised": true, "strongest_bragg_peak_of_the_cations": 0.573, "barriers_ev": {"electrons": -0.006, "holes": 1.813}, "r2scan_gap_at_one_k_point_ev": 1.583, "largest_force_left_ev_angstrom": 0.356, "structure_from_learned_potential": {"lattice_angstrom": [[9.228, 5.328, 0.0], [-9.228, 5.328, 0.0], [0.0, 0.0, 46.369]], "sites_fractional": [["Si", 0.9977, 0.4983, 0.5916], ["Si", 0.1643, 0.8356, 0.5937], ["Si", 0.0031, 0.0081, 0.59], ["Si", 0.1666, 0.3358, 0.5864], ["Si", 0.3318, 0.6683, 0.5935], ["Si", 0.3346, 0.1722, 0.5905], ["Si", 0.4984, 0.5013, 0.5916], ["Si", 0.675, 0.8346, 0.5911], ["Si", 0.5017, 0.0006, 0.5932], ["Si", 0.6664, 0.3337, 0.5912], ["Si", 0.8318, 0.6645, 0.5915], ["Si", 0.8336, 0.1638, 0.5904], ["C", 0.1658, 0.6687, 0.579], ["C", 0.3335, 0.0011, 0.5791], ["C", 0.1693, 0.1698, 0.5756], ["C", 0.3341, 0.505, 0.5773], ["C", 0.5021, 0.8335, 0.5792], ["C", 0.5011, 0.3361, 0.5772], ["C", 0.6664, 0.6651, 0.5773], ["C", 0.8353, 0.001, 0.5761], ["C", 0.6661, 0.166, 0.5779], ["C", 0.8332, 0.4996, 0.5773], ["C", 0.9994, 0.8355, 0.5784], ["C", 0.9982, 0.3335, 0.5766], ["Si", 0.1666, 0.6675, 0.5377], ["Si", 0.3333, 0.9998, 0.5376], ["Si", 0.1671, 0.1671, 0.5357], ["Si", 0.3336, 0.5013, 0.5366], ["Si", 0.5002, 0.8333, 0.5377], ["Si", 0.5005, 0.334, 0.5368], ["Si", 0.6666, 0.6662, 0.5369], ["Si", 0.8333, 0.9997, 0.5362], ["Si", 0.666, 0.1661, 0.5371], ["Si", 0.8332, 0.5, 0.5369], ["Si", 0.9999, 0.8334, 0.5373], ["Si", 0.9996, 0.3335, 0.5362], ["C", 0.1667, 0.5, 0.5232], ["C", 0.3333, 0.8333, 0.5232], ["C", 0.1667, 1.0, 0.5232], ["C", 0.3333, 0.3333, 0.5232], ["C", 0.5, 0.6667, 0.5232], ["C", 0.5, 0.1667, 0.5232], ["C", 0.6667, 0.5, 0.5232], ["C", 0.8333, 0.8333, 0.5232], ["C", 0.6667, 1.0, 0.5232], ["C", 0.8333, 0.3333, 0.5232], ["C", 0.0, 0.6667, 0.5232], ["C", 0.0, 0.1667, 0.5232], ["Si", 0.1667, 0.5, 0.4824], ["Si", 0.3333, 0.8333, 0.4824], ["Si", 0.1667, 1.0, 0.4824], ["Si", 0.3333, 0.3333, 0.4824], ["Si", 0.5, 0.6667, 0.4824], ["Si", 0.5, 0.1667, 0.4824], ["Si", 0.6667, 0.5, 0.4824], ["Si", 0.8333, 0.8333, 0.4824], ["Si", 0.6667, 1.0, 0.4824], ["Si", 0.8333, 0.3333, 0.4824], ["Si", 0.0, 0.6667, 0.4824], ["Si", 0.0, 0.1667, 0.4824], ["C", 0.1667, 0.6667, 0.4688], ["C", 0.3333, 0.0, 0.4688], ["C", 0.1667, 0.1667, 0.4688], ["C", 0.3333, 0.5, 0.4688], ["C", 0.5, 0.8333, 0.4688], ["C", 0.5, 0.3333, 0.4688], ["C", 0.6667, 0.6667, 0.4688], ["C", 0.8333, 0.0, 0.4688], ["C", 0.6667, 0.1667, 0.4688], ["C", 0.8333, 0.5, 0.4688], ["C", 0.0, 0.8333, 0.4688], ["C", 0.0, 0.3333, 0.4688], ["Si", 0.1667, 0.6667, 0.4281], ["Si", 0.3333, 0.0, 0.4281], ["Si", 0.1667, 0.1667, 0.4281], ["Si", 0.3333, 0.5, 0.4281], ["Si", 0.5, 0.8333, 0.4281], ["Si", 0.5, 0.3333, 0.4281], ["Si", 0.6667, 0.6667, 0.4281], ["Si", 0.8333, 0.0, 0.4281], ["Si", 0.6667, 0.1667, 0.4281], ["Si", 0.8333, 0.5, 0.4281], ["Si", 0.0, 0.8333, 0.4281], ["Si", 0.0, 0.3333, 0.4281], ["C", 1.0, 0.5, 0.4146], ["C", 0.1667, 0.8333, 0.4146], ["C", 0.0, 0.0, 0.4146], ["C", 0.1667, 0.3333, 0.4146], ["C", 0.3333, 0.6667, 0.4146], ["C", 0.3333, 0.1667, 0.4146], ["C", 0.5, 0.5, 0.4146], ["C", 0.6667, 0.8333, 0.4146], ["C", 0.5, 1.0, 0.4146], ["C", 0.6667, 0.3333, 0.4146], ["C", 0.8333, 0.6667, 0.4146], ["C", 0.8333, 0.1667, 0.4146], ["Si", 1.0, 0.5, 0.3738], ["Si", 0.1667, 0.8333, 0.3738], ["Si", 0.0, 0.0, 0.3738], ["Si", 0.1667, 0.3333, 0.3738], ["Si", 0.3333, 0.6667, 0.3738], ["Si", 0.3333, 0.1667, 0.3738], ["Si", 0.5, 0.5, 0.3738], ["Si", 0.6667, 0.8333, 0.3738], ["Si", 0.5, 1.0, 0.3738], ["Si", 0.6667, 0.3333, 0.3738], ["Si", 0.8333, 0.6667, 0.3738], ["Si", 0.8333, 0.1667, 0.3738], ["C", 0.1667, 0.6667, 0.3602], ["C", 0.3333, 0.0, 0.3602], ["C", 0.1667, 0.1667, 0.3602], ["C", 0.3333, 0.5, 0.3602], ["C", 0.5, 0.8333, 0.3602], ["C", 0.5, 0.3333, 0.3602], ["C", 0.6667, 0.6667, 0.3602], ["C", 0.8333, 0.0, 0.3602], ["C", 0.6667, 0.1667, 0.3602], ["C", 0.8333, 0.5, 0.3602], ["C", 0.0, 0.8333, 0.3602], ["C", 0.0, 0.3333, 0.3602], ["H", 0.1667, 0.6667, 0.3371], ["H", 0.3333, 0.0, 0.3371], ["H", 0.1667, 0.1667, 0.3371], ["H", 0.3333, 0.5, 0.3371], ["H", 0.5, 0.8333, 0.3371], ["H", 0.5, 0.3333, 0.3371], ["H", 0.6667, 0.6667, 0.3371], ["H", 0.8333, 0.0, 0.3371], ["H", 0.6667, 0.1667, 0.3371], ["H", 0.8333, 0.5, 0.3371], ["H", 0.0, 0.8333, 0.3371], ["H", 0.0, 0.3333, 0.3371], ["Si", 0.0006, 0.5027, 0.9976], ["Si", 0.1712, 0.836, 0.9985], ["Si", 0.0001, 0.9985, 0.9999], ["Si", 0.1675, 0.3368, 0.0003], ["Si", 0.3403, 0.6732, 0.0009], ["Si", 0.3314, 0.1701, 0.9982], ["Si", 0.4963, 0.5026, 0.0004], ["Si", 0.6661, 0.8331, 0.0059], ["Si", 0.5062, 0.0021, 0.0013], ["Si", 0.6641, 0.3343, 0.9983], ["Si", 0.829, 0.6659, 0.9993], ["Si", 0.836, 0.1703, 0.9991], ["C", 0.1682, 0.6684, 0.0126], ["C", 0.3364, 0.0038, 0.0126], ["C", 0.1655, 0.1673, 0.0133], ["C", 0.3323, 0.5025, 0.0145], ["C", 0.5018, 0.8367, 0.0161], ["C", 0.4985, 0.3349, 0.0128], ["C", 0.6656, 0.6657, 0.0148], ["C", 0.8355, 0.0033, 0.0139], ["C", 0.6704, 0.1713, 0.0133], ["C", 0.8325, 0.5005, 0.0123], ["C", 0.0004, 0.8319, 0.0128], ["C", 0.9999, 0.3362, 0.013], ["Si", 0.1663, 0.6666, 0.0537], ["Si", 0.3336, 0.0008, 0.0537], ["Si", 0.1668, 0.1667, 0.054], ["Si", 0.3327, 0.5001, 0.0546], ["Si", 0.5, 0.8337, 0.0558], ["Si", 0.4996, 0.3331, 0.0537], ["Si", 0.6665, 0.6661, 0.0551], ["Si", 0.8338, 0.0009, 0.0547], ["Si", 0.6677, 0.1682, 0.0541], ["Si", 0.8334, 0.4999, 0.0535], ["Si", 0.0004, 0.8328, 0.0538], ["Si", 0.9997, 0.3341, 0.0538], ["C", 0.1667, 0.5, 0.0678], ["C", 0.3333, 0.8333, 0.0678], ["C", 0.1667, 1.0, 0.0678], ["C", 0.3333, 0.3333, 0.0678], ["C", 0.5, 0.6667, 0.0678], ["C", 0.5, 0.1667, 0.0678], ["C", 0.6667, 0.5, 0.0678], ["C", 0.8333, 0.8333, 0.0678], ["C", 0.6667, 1.0, 0.0678], ["C", 0.8333, 0.3333, 0.0678], ["C", 0.0, 0.6667, 0.0678], ["C", 0.0, 0.1667, 0.0678], ["Si", 0.1667, 0.5, 0.1086], ["Si", 0.3333, 0.8333, 0.1086], ["Si", 0.1667, 1.0, 0.1086], ["Si", 0.3333, 0.3333, 0.1086], ["Si", 0.5, 0.6667, 0.1086], ["Si", 0.5, 0.1667, 0.1086], ["Si", 0.6667, 0.5, 0.1086], ["Si", 0.8333, 0.8333, 0.1086], ["Si", 0.6667, 1.0, 0.1086], ["Si", 0.8333, 0.3333, 0.1086], ["Si", 0.0, 0.6667, 0.1086], ["Si", 0.0, 0.1667, 0.1086], ["C", 0.1667, 0.6667, 0.1222], ["C", 0.3333, 0.0, 0.1222], ["C", 0.1667, 0.1667, 0.1222], ["C", 0.3333, 0.5, 0.1222], ["C", 0.5, 0.8333, 0.1222], ["C", 0.5, 0.3333, 0.1222], ["C", 0.6667, 0.6667, 0.1222], ["C", 0.8333, 0.0, 0.1222], ["C", 0.6667, 0.1667, 0.1222], ["C", 0.8333, 0.5, 0.1222], ["C", 0.0, 0.8333, 0.1222], ["C", 0.0, 0.3333, 0.1222], ["Si", 0.1667, 0.6667, 0.1629], ["Si", 0.3333, 0.0, 0.1629], ["Si", 0.1667, 0.1667, 0.1629], ["Si", 0.3333, 0.5, 0.1629], ["Si", 0.5, 0.8333, 0.1629], ["Si", 0.5, 0.3333, 0.1629], ["Si", 0.6667, 0.6667, 0.1629], ["Si", 0.8333, 0.0, 0.1629], ["Si", 0.6667, 0.1667, 0.1629], ["Si", 0.8333, 0.5, 0.1629], ["Si", 0.0, 0.8333, 0.1629], ["Si", 0.0, 0.3333, 0.1629], ["C", 1.0, 0.5, 0.1764], ["C", 0.1667, 0.8333, 0.1764], ["C", 0.0, 0.0, 0.1764], ["C", 0.1667, 0.3333, 0.1764], ["C", 0.3333, 0.6667, 0.1764], ["C", 0.3333, 0.1667, 0.1764], ["C", 0.5, 0.5, 0.1764], ["C", 0.6667, 0.8333, 0.1764], ["C", 0.5, 1.0, 0.1764], ["C", 0.6667, 0.3333, 0.1764], ["C", 0.8333, 0.6667, 0.1764], ["C", 0.8333, 0.1667, 0.1764], ["Si", 1.0, 0.5, 0.2172], ["Si", 0.1667, 0.8333, 0.2172], ["Si", 0.0, 0.0, 0.2172], ["Si", 0.1667, 0.3333, 0.2172], ["Si", 0.3333, 0.6667, 0.2172], ["Si", 0.3333, 0.1667, 0.2172], ["Si", 0.5, 0.5, 0.2172], ["Si", 0.6667, 0.8333, 0.2172], ["Si", 0.5, 1.0, 0.2172], ["Si", 0.6667, 0.3333, 0.2172], ["Si", 0.8333, 0.6667, 0.2172], ["Si", 0.8333, 0.1667, 0.2172], ["C", 0.1667, 0.6667, 0.2308], ["C", 0.3333, 0.0, 0.2308], ["C", 0.1667, 0.1667, 0.2308], ["C", 0.3333, 0.5, 0.2308], ["C", 0.5, 0.8333, 0.2308], ["C", 0.5, 0.3333, 0.2308], ["C", 0.6667, 0.6667, 0.2308], ["C", 0.8333, 0.0, 0.2308], ["C", 0.6667, 0.1667, 0.2308], ["C", 0.8333, 0.5, 0.2308], ["C", 0.0, 0.8333, 0.2308], ["C", 0.0, 0.3333, 0.2308], ["H", 0.1667, 0.6667, 0.2539], ["H", 0.3333, 0.0, 0.2539], ["H", 0.1667, 0.1667, 0.2539], ["H", 0.3333, 0.5, 0.2539], ["H", 0.5, 0.8333, 0.2539], ["H", 0.5, 0.3333, 0.2539], ["H", 0.6667, 0.6667, 0.2539], ["H", 0.8333, 0.0, 0.2539], ["H", 0.6667, 0.1667, 0.2539], ["H", 0.8333, 0.5, 0.2539], ["H", 0.0, 0.8333, 0.2539], ["H", 0.0, 0.3333, 0.2539], ["O", 0.7752, 0.8958, 0.7906], ["O", 0.8553, 0.5653, 0.9069], ["Nd", 0.3896, 0.076, 0.7941], ["O", 0.836, 0.1594, 0.9636], ["Nd", 0.2733, 0.3608, 0.792], ["O", 0.8282, 0.6584, 0.6266], ["O", 0.3714, 0.6978, 0.9668], ["O", 0.0595, 0.3466, 0.8049], ["O", 0.3754, 0.415, 0.8379], ["O", 0.0228, 0.3329, 0.9106], ["O", 0.6842, 0.6717, 0.8738], ["O", 0.3765, 0.0615, 0.7427], ["Nd", 0.0407, 0.357, 0.7268], ["O", 0.5017, 0.9981, 0.6288], ["O", 0.8079, 0.6627, 0.9645], ["Nd", 0.4408, 0.5421, 0.7206], ["O", 0.0866, 0.5912, 0.7419], ["Nd", 0.8418, 0.1458, 0.7887], ["O", 0.6645, 0.3331, 0.6262], ["La", 0.2327, 0.8203, 0.8615], ["O", 0.4033, 0.3905, 0.6834], ["O", 0.9749, 0.8476, 0.7412], ["Nd", 0.8297, 0.5584, 0.8575], ["O", 0.3267, 0.665, 0.6288], ["O", 0.5814, 0.2385, 0.6846], ["O", 0.5212, 0.262, 0.9029], ["O", 0.3627, 0.4359, 0.9045], ["O", 0.8411, 0.1598, 0.6249], ["O", 0.9898, 0.4824, 0.6264], ["Nd", 0.3009, 0.8007, 0.7325], ["O", 0.0013, 0.5021, 0.9623], ["O", 0.944, 0.1154, 0.7432], ["O", 0.8771, 0.9387, 0.9136], ["Nd", 0.0235, 0.3343, 0.8594], ["O", 0.3228, 0.1711, 0.9629], ["La", 0.5198, 0.8126, 0.7953], ["O", 0.0661, 0.5796, 0.846], ["O", 0.6988, 0.7448, 0.6842], ["O", 0.6375, 0.0545, 0.9093], ["Nd", 0.8062, 0.277, 0.6594], ["Nd", 0.4503, 0.6207, 0.8682], ["O", 0.9931, 0.8124, 0.8457], ["Nd", 0.9711, 0.8582, 0.793], ["Nd", 0.0989, 0.5856, 0.7943], ["O", 0.8045, 0.3298, 0.8689], ["Nd", 0.6351, 0.4827, 0.6611], ["O", 0.6575, 0.6226, 0.7424], ["O", 0.2321, 0.8623, 0.6907], ["O", 0.0916, 0.1575, 0.8752], ["O", 0.3024, 0.7024, 0.8944], ["Nd", 0.6197, 0.0922, 0.8582], ["O", 0.4942, 0.5163, 0.9661], ["Nd", 0.6923, 0.9328, 0.9424], ["O", 0.1699, 0.3425, 0.9654], ["Nd", 0.0996, 0.1716, 0.9294], ["O", 0.7002, 0.0359, 0.6914], ["Nd", 0.9897, 0.7916, 0.9315], ["O", 0.1583, 0.8385, 0.6293], ["O", 0.0196, 0.037, 0.6245], ["O", 0.6084, 0.0796, 0.8023], ["O", 0.655, 0.3286, 0.963], ["O", 0.3897, 0.0725, 0.8452], ["Nd", 0.8133, 0.3267, 0.9251], ["O", 0.2464, 0.3344, 0.7411], ["O", 0.8186, 0.3146, 0.7485], ["Nd", 0.7616, 0.8818, 0.7291], ["O", 0.4789, 0.8317, 0.8447], ["O", 0.8808, 0.5455, 0.6857], ["O", 0.2045, 0.9643, 0.9012], ["O", 0.5268, 0.9945, 0.9668], ["O", 0.7027, 0.8389, 0.6256], ["Nd", 0.5484, 0.8274, 0.66], ["O", 0.3276, 0.1861, 0.6253], ["Nd", 0.3319, 0.2262, 0.8711], ["Nd", 0.8529, 0.5793, 0.7361], ["O", 0.1351, 0.0823, 0.6804], ["O", 0.9869, 0.9885, 0.965], ["O", 0.1798, 0.8439, 0.9633], ["O", 0.2735, 0.8339, 0.7938], ["Nd", 0.9294, 0.8594, 0.6565], ["O", 0.5569, 0.8983, 0.7469], ["O", 0.1829, 0.102, 0.7875], ["O", 0.9017, 0.6183, 0.7894], ["Nd", 0.5918, 0.4775, 0.9283], ["O", 0.8381, 0.1067, 0.8419], ["O", 0.4848, 0.4976, 0.6263], ["La", 0.2231, 0.5466, 0.9334], ["Nd", 0.6158, 0.1372, 0.7255], ["Nd", 0.2059, 0.2952, 0.6523], ["O", 0.0584, 0.3733, 0.6785], ["Nd", 0.3603, 0.0589, 0.6608], ["O", 0.3548, 0.6772, 0.6964], ["Nd", 0.1689, 0.0869, 0.7298], ["Nd", 0.4043, 0.0495, 0.9331], ["O", 0.3356, 0.5953, 0.777], ["Nd", 0.8789, 0.9326, 0.8649], ["Nd", 0.1304, 0.6363, 0.6634]]}, "structure_after_r2scan": {"lattice_angstrom": [[9.228, 5.328, 0.0], [-9.228, 5.328, 0.0], [0.0, 0.0, 46.369]], "sites_fractional": [["Si", 0.9976, 0.4987, 0.5919], ["Si", 0.1626, 0.8334, 0.5947], ["Si", 0.0005, 0.0065, 0.5905], ["Si", 0.1659, 0.3352, 0.5816], ["Si", 0.3312, 0.6687, 0.5938], ["Si", 0.3351, 0.1707, 0.5908], ["Si", 0.5004, 0.5004, 0.5921], ["Si", 0.6728, 0.8337, 0.5918], ["Si", 0.5014, 0.9994, 0.5936], ["Si", 0.667, 0.333, 0.5915], ["Si", 0.8299, 0.6628, 0.5916], ["Si", 0.8318, 0.1618, 0.5908], ["C", 0.1654, 0.6679, 0.5793], ["C", 0.3324, 0.9995, 0.5796], ["C", 0.1684, 0.1688, 0.5761], ["C", 0.3338, 0.5035, 0.5782], ["C", 0.5011, 0.8324, 0.5794], ["C", 0.5011, 0.3348, 0.5775], ["C", 0.6656, 0.6651, 0.5775], ["C", 0.8337, 0.9997, 0.5764], ["C", 0.6657, 0.1653, 0.5781], ["C", 0.8333, 0.4991, 0.5776], ["C", 0.9987, 0.8349, 0.579], ["C", 0.9976, 0.3327, 0.5769], ["Si", 0.1665, 0.6679, 0.5379], ["Si", 0.3335, 0.9995, 0.5379], ["Si", 0.1669, 0.1662, 0.5353], ["Si", 0.3343, 0.5017, 0.5362], ["Si", 0.5, 0.8334, 0.5379], ["Si", 0.5011, 0.3338, 0.5371], ["Si", 0.6668, 0.6661, 0.5371], ["Si", 0.8325, 0.999, 0.5365], ["Si", 0.6655, 0.1655, 0.5374], ["Si", 0.8333, 0.5002, 0.5371], ["Si", 0.9993, 0.833, 0.5377], ["Si", 0.9986, 0.3332, 0.5357], ["C", 0.1667, 0.5, 0.5232], ["C", 0.3333, 0.8333, 0.5232], ["C", 0.1667, 1.0, 0.5232], ["C", 0.3333, 0.3333, 0.5232], ["C", 0.5, 0.6667, 0.5232], ["C", 0.5, 0.1667, 0.5232], ["C", 0.6667, 0.5, 0.5232], ["C", 0.8333, 0.8333, 0.5232], ["C", 0.6667, 1.0, 0.5232], ["C", 0.8333, 0.3333, 0.5232], ["C", 0.0, 0.6667, 0.5232], ["C", 0.0, 0.1667, 0.5232], ["Si", 0.1667, 0.5, 0.4824], ["Si", 0.3333, 0.8333, 0.4824], ["Si", 0.1667, 1.0, 0.4824], ["Si", 0.3333, 0.3333, 0.4824], ["Si", 0.5, 0.6667, 0.4824], ["Si", 0.5, 0.1667, 0.4824], ["Si", 0.6667, 0.5, 0.4824], ["Si", 0.8333, 0.8333, 0.4824], ["Si", 0.6667, 1.0, 0.4824], ["Si", 0.8333, 0.3333, 0.4824], ["Si", 0.0, 0.6667, 0.4824], ["Si", 0.0, 0.1667, 0.4824], ["C", 0.1667, 0.6667, 0.4688], ["C", 0.3333, 0.0, 0.4688], ["C", 0.1667, 0.1667, 0.4688], ["C", 0.3333, 0.5, 0.4688], ["C", 0.5, 0.8333, 0.4688], ["C", 0.5, 0.3333, 0.4688], ["C", 0.6667, 0.6667, 0.4688], ["C", 0.8333, 0.0, 0.4688], ["C", 0.6667, 0.1667, 0.4688], ["C", 0.8333, 0.5, 0.4688], ["C", 0.0, 0.8333, 0.4688], ["C", 0.0, 0.3333, 0.4688], ["Si", 0.1667, 0.6667, 0.4281], ["Si", 0.3333, 0.0, 0.4281], ["Si", 0.1667, 0.1667, 0.4281], ["Si", 0.3333, 0.5, 0.4281], ["Si", 0.5, 0.8333, 0.4281], ["Si", 0.5, 0.3333, 0.4281], ["Si", 0.6667, 0.6667, 0.4281], ["Si", 0.8333, 0.0, 0.4281], ["Si", 0.6667, 0.1667, 0.4281], ["Si", 0.8333, 0.5, 0.4281], ["Si", 0.0, 0.8333, 0.4281], ["Si", 0.0, 0.3333, 0.4281], ["C", 1.0, 0.5, 0.4146], ["C", 0.1667, 0.8333, 0.4146], ["C", 0.0, 0.0, 0.4146], ["C", 0.1667, 0.3333, 0.4146], ["C", 0.3333, 0.6667, 0.4146], ["C", 0.3333, 0.1667, 0.4146], ["C", 0.5, 0.5, 0.4146], ["C", 0.6667, 0.8333, 0.4146], ["C", 0.5, 1.0, 0.4146], ["C", 0.6667, 0.3333, 0.4146], ["C", 0.8333, 0.6667, 0.4146], ["C", 0.8333, 0.1667, 0.4146], ["Si", 1.0, 0.5, 0.3738], ["Si", 0.1667, 0.8333, 0.3738], ["Si", 0.0, 0.0, 0.3738], ["Si", 0.1667, 0.3333, 0.3738], ["Si", 0.3333, 0.6667, 0.3738], ["Si", 0.3333, 0.1667, 0.3738], ["Si", 0.5, 0.5, 0.3738], ["Si", 0.6667, 0.8333, 0.3738], ["Si", 0.5, 1.0, 0.3738], ["Si", 0.6667, 0.3333, 0.3738], ["Si", 0.8333, 0.6667, 0.3738], ["Si", 0.8333, 0.1667, 0.3738], ["C", 0.1667, 0.6667, 0.3602], ["C", 0.3333, 0.0, 0.3602], ["C", 0.1667, 0.1667, 0.3602], ["C", 0.3333, 0.5, 0.3602], ["C", 0.5, 0.8333, 0.3602], ["C", 0.5, 0.3333, 0.3602], ["C", 0.6667, 0.6667, 0.3602], ["C", 0.8333, 0.0, 0.3602], ["C", 0.6667, 0.1667, 0.3602], ["C", 0.8333, 0.5, 0.3602], ["C", 0.0, 0.8333, 0.3602], ["C", 0.0, 0.3333, 0.3602], ["H", 0.1667, 0.6667, 0.3371], ["H", 0.3333, 0.0, 0.3371], ["H", 0.1667, 0.1667, 0.3371], ["H", 0.3333, 0.5, 0.3371], ["H", 0.5, 0.8333, 0.3371], ["H", 0.5, 0.3333, 0.3371], ["H", 0.6667, 0.6667, 0.3371], ["H", 0.8333, 0.0, 0.3371], ["H", 0.6667, 0.1667, 0.3371], ["H", 0.8333, 0.5, 0.3371], ["H", 0.0, 0.8333, 0.3371], ["H", 0.0, 0.3333, 0.3371], ["Si", 0.9998, 0.4991, 0.9968], ["Si", 0.169, 0.8334, 0.9984], ["Si", 0.0027, 0.9944, 0.9996], ["Si", 0.1641, 0.3293, 0.9994], ["Si", 0.3371, 0.6695, 0.0004], ["Si", 0.3336, 0.1695, 0.9988], ["Si", 0.4941, 0.5013, 0.9997], ["Si", 0.6675, 0.832, 0.0091], ["Si", 0.5032, 0.0008, 0.0004], ["Si", 0.6647, 0.3337, 0.9979], ["Si", 0.829, 0.6623, 0.9995], ["Si", 0.8321, 0.1661, 0.9975], ["C", 0.1671, 0.6662, 0.0123], ["C", 0.3352, 0.001, 0.0127], ["C", 0.1654, 0.164, 0.0133], ["C", 0.3291, 0.4987, 0.0137], ["C", 0.5018, 0.8347, 0.0152], ["C", 0.5002, 0.3358, 0.0127], ["C", 0.6647, 0.6642, 0.0145], ["C", 0.8358, 0.0009, 0.0126], ["C", 0.6683, 0.1682, 0.0125], ["C", 0.833, 0.498, 0.0123], ["C", 0.9992, 0.8286, 0.0131], ["C", 0.9976, 0.3315, 0.0121], ["Si", 0.1657, 0.6656, 0.0534], ["Si", 0.3334, 0.0006, 0.0536], ["Si", 0.1669, 0.1661, 0.0539], ["Si", 0.3314, 0.4988, 0.0541], ["Si", 0.4996, 0.8335, 0.0557], ["Si", 0.4998, 0.3334, 0.0536], ["Si", 0.6662, 0.6653, 0.0554], ["Si", 0.8346, 0.0013, 0.0548], ["Si", 0.6676, 0.1683, 0.0536], ["Si", 0.8339, 0.4994, 0.0533], ["Si", 0.0006, 0.8321, 0.0538], ["Si", 0.9989, 0.3333, 0.0533], ["C", 0.1667, 0.5, 0.0678], ["C", 0.3333, 0.8333, 0.0678], ["C", 0.1667, 1.0, 0.0678], ["C", 0.3333, 0.3333, 0.0678], ["C", 0.5, 0.6667, 0.0678], ["C", 0.5, 0.1667, 0.0678], ["C", 0.6667, 0.5, 0.0678], ["C", 0.8333, 0.8333, 0.0678], ["C", 0.6667, 1.0, 0.0678], ["C", 0.8333, 0.3333, 0.0678], ["C", 0.0, 0.6667, 0.0678], ["C", 0.0, 0.1667, 0.0678], ["Si", 0.1667, 0.5, 0.1086], ["Si", 0.3333, 0.8333, 0.1086], ["Si", 0.1667, 1.0, 0.1086], ["Si", 0.3333, 0.3333, 0.1086], ["Si", 0.5, 0.6667, 0.1086], ["Si", 0.5, 0.1667, 0.1086], ["Si", 0.6667, 0.5, 0.1086], ["Si", 0.8333, 0.8333, 0.1086], ["Si", 0.6667, 1.0, 0.1086], ["Si", 0.8333, 0.3333, 0.1086], ["Si", 0.0, 0.6667, 0.1086], ["Si", 0.0, 0.1667, 0.1086], ["C", 0.1667, 0.6667, 0.1222], ["C", 0.3333, 0.0, 0.1222], ["C", 0.1667, 0.1667, 0.1222], ["C", 0.3333, 0.5, 0.1222], ["C", 0.5, 0.8333, 0.1222], ["C", 0.5, 0.3333, 0.1222], ["C", 0.6667, 0.6667, 0.1222], ["C", 0.8333, 0.0, 0.1222], ["C", 0.6667, 0.1667, 0.1222], ["C", 0.8333, 0.5, 0.1222], ["C", 0.0, 0.8333, 0.1222], ["C", 0.0, 0.3333, 0.1222], ["Si", 0.1667, 0.6667, 0.1629], ["Si", 0.3333, 0.0, 0.1629], ["Si", 0.1667, 0.1667, 0.1629], ["Si", 0.3333, 0.5, 0.1629], ["Si", 0.5, 0.8333, 0.1629], ["Si", 0.5, 0.3333, 0.1629], ["Si", 0.6667, 0.6667, 0.1629], ["Si", 0.8333, 0.0, 0.1629], ["Si", 0.6667, 0.1667, 0.1629], ["Si", 0.8333, 0.5, 0.1629], ["Si", 0.0, 0.8333, 0.1629], ["Si", 0.0, 0.3333, 0.1629], ["C", 1.0, 0.5, 0.1764], ["C", 0.1667, 0.8333, 0.1764], ["C", 0.0, 0.0, 0.1764], ["C", 0.1667, 0.3333, 0.1764], ["C", 0.3333, 0.6667, 0.1764], ["C", 0.3333, 0.1667, 0.1764], ["C", 0.5, 0.5, 0.1764], ["C", 0.6667, 0.8333, 0.1764], ["C", 0.5, 1.0, 0.1764], ["C", 0.6667, 0.3333, 0.1764], ["C", 0.8333, 0.6667, 0.1764], ["C", 0.8333, 0.1667, 0.1764], ["Si", 1.0, 0.5, 0.2172], ["Si", 0.1667, 0.8333, 0.2172], ["Si", 0.0, 0.0, 0.2172], ["Si", 0.1667, 0.3333, 0.2172], ["Si", 0.3333, 0.6667, 0.2172], ["Si", 0.3333, 0.1667, 0.2172], ["Si", 0.5, 0.5, 0.2172], ["Si", 0.6667, 0.8333, 0.2172], ["Si", 0.5, 1.0, 0.2172], ["Si", 0.6667, 0.3333, 0.2172], ["Si", 0.8333, 0.6667, 0.2172], ["Si", 0.8333, 0.1667, 0.2172], ["C", 0.1667, 0.6667, 0.2308], ["C", 0.3333, 0.0, 0.2308], ["C", 0.1667, 0.1667, 0.2308], ["C", 0.3333, 0.5, 0.2308], ["C", 0.5, 0.8333, 0.2308], ["C", 0.5, 0.3333, 0.2308], ["C", 0.6667, 0.6667, 0.2308], ["C", 0.8333, 0.0, 0.2308], ["C", 0.6667, 0.1667, 0.2308], ["C", 0.8333, 0.5, 0.2308], ["C", 0.0, 0.8333, 0.2308], ["C", 0.0, 0.3333, 0.2308], ["H", 0.1667, 0.6667, 0.2539], ["H", 0.3333, 0.0, 0.2539], ["H", 0.1667, 0.1667, 0.2539], ["H", 0.3333, 0.5, 0.2539], ["H", 0.5, 0.8333, 0.2539], ["H", 0.5, 0.3333, 0.2539], ["H", 0.6667, 0.6667, 0.2539], ["H", 0.8333, 0.0, 0.2539], ["H", 0.6667, 0.1667, 0.2539], ["H", 0.8333, 0.5, 0.2539], ["H", 0.0, 0.8333, 0.2539], ["H", 0.0, 0.3333, 0.2539], ["O", 0.7693, 0.8814, 0.7894], ["O", 0.8355, 0.5603, 0.9069], ["Nd", 0.3761, 0.0516, 0.7936], ["O", 0.8275, 0.1494, 0.9616], ["Nd", 0.2453, 0.3353, 0.7938], ["O", 0.8222, 0.653, 0.6268], ["O", 0.3682, 0.6967, 0.9661], ["O", 0.0357, 0.3266, 0.8029], ["O", 0.2964, 0.3794, 0.8429], ["O", 0.0154, 0.3447, 0.9084], ["O", 0.6752, 0.6556, 0.8615], ["O", 0.3635, 0.0369, 0.7423], ["Nd", 0.0312, 0.3392, 0.727], ["O", 0.5011, 0.9955, 0.6292], ["O", 0.8044, 0.6537, 0.9649], ["Nd", 0.4334, 0.5011, 0.719], ["O", 0.0901, 0.5749, 0.7432], ["Nd", 0.8259, 0.1255, 0.7871], ["O", 0.667, 0.3327, 0.6268], ["La", 0.24, 0.8173, 0.8621], ["O", 0.3961, 0.3547, 0.6816], ["O", 0.9679, 0.8283, 0.7416], ["Nd", 0.8384, 0.5599, 0.857], ["O", 0.3254, 0.664, 0.6292], ["O", 0.5904, 0.2324, 0.6836], ["O", 0.5031, 0.2511, 0.9042], ["O", 0.3798, 0.4416, 0.9037], ["O", 0.8427, 0.1618, 0.6251], ["O", 0.9913, 0.4798, 0.6267], ["Nd", 0.307, 0.781, 0.732], ["O", 0.0015, 0.4957, 0.9615], ["O", 0.9328, 0.0946, 0.7428], ["O", 0.8142, 0.8943, 0.9151], ["Nd", 0.012, 0.313, 0.8582], ["O", 0.3355, 0.1769, 0.9639], ["La", 0.5139, 0.7992, 0.7971], ["O", 0.0813, 0.5735, 0.8481], ["O", 0.693, 0.7312, 0.6832], ["O", 0.6223, 0.0587, 0.9071], ["Nd", 0.8111, 0.2809, 0.6593], ["Nd", 0.444, 0.604, 0.8665], ["O", 0.9908, 0.8115, 0.8455], ["Nd", 0.9595, 0.841, 0.7933], ["Nd", 0.0972, 0.5732, 0.7954], ["O", 0.7979, 0.3249, 0.866], ["Nd", 0.6339, 0.4772, 0.6605], ["O", 0.654, 0.5949, 0.7395], ["O", 0.3082, 0.858, 0.6862], ["O", 0.0632, 0.1318, 0.8818], ["O", 0.385, 0.7267, 0.9031], ["Nd", 0.6137, 0.0932, 0.8561], ["O", 0.4918, 0.5228, 0.9655], ["Nd", 0.5926, 0.8755, 0.9339], ["O", 0.1594, 0.3215, 0.9642], ["Nd", 0.0057, 0.1402, 0.9315], ["O", 0.6924, 0.0143, 0.6922], ["Nd", 0.98, 0.7868, 0.9331], ["O", 0.1532, 0.8309, 0.6304], ["O", 0.0189, 0.0383, 0.625], ["O", 0.6008, 0.0733, 0.8024], ["O", 0.658, 0.33, 0.9624], ["O", 0.3815, 0.0754, 0.8452], ["Nd", 0.8031, 0.3239, 0.9238], ["O", 0.2341, 0.3159, 0.7422], ["O", 0.8067, 0.2948, 0.7458], ["Nd", 0.7481, 0.8586, 0.7292], ["O", 0.4694, 0.8259, 0.8462], ["O", 0.8885, 0.545, 0.6856], ["O", 0.1964, 0.9355, 0.9014], ["O", 0.5147, 0.9895, 0.9657], ["O", 0.6972, 0.8392, 0.6265], ["Nd", 0.536, 0.816, 0.6619], ["O", 0.3232, 0.182, 0.6255], ["Nd", 0.3069, 0.2103, 0.8751], ["Nd", 0.8571, 0.568, 0.7362], ["O", 0.1269, 0.0518, 0.682], ["O", 0.9977, 0.9797, 0.9647], ["O", 0.173, 0.8415, 0.9632], ["O", 0.2715, 0.8161, 0.7951], ["Nd", 0.9098, 0.8499, 0.6552], ["O", 0.5532, 0.8853, 0.7483], ["O", 0.1711, 0.0802, 0.7872], ["O", 0.9014, 0.6047, 0.7907], ["Nd", 0.5866, 0.4647, 0.9295], ["O", 0.8262, 0.085, 0.8415], ["O", 0.4898, 0.4985, 0.6268], ["La", 0.2329, 0.5257, 0.933], ["Nd", 0.6049, 0.1163, 0.7238], ["Nd", 0.187, 0.2553, 0.6551], ["O", 0.0545, 0.3582, 0.6787], ["Nd", 0.3717, 0.0618, 0.6605], ["O", 0.361, 0.6463, 0.6993], ["Nd", 0.1546, 0.0676, 0.7324], ["Nd", 0.3867, 0.0471, 0.9341], ["O", 0.3294, 0.5742, 0.7838], ["Nd", 0.8591, 0.9113, 0.8657], ["Nd", 0.1365, 0.6311, 0.6625]]}, "definitions": "The barrier for holes is the channel's valence edge less the insulator's, and that for electrons is the insulator's conduction edge less the channel's. By our own rule, the glass's valence edge passes over one filled level for every 20 anions, which in oxides usually puts it 0.2 to 0.7 eV under the highest, and with nitrogen can put it further. Its conduction edge passes over up to as many empty levels that are spread over fewer than ten atoms.", "notes_on_the_results": {"caveats": ["Half or more of this design's stacks partly crystallised, so its mean barriers aren't those of a wholly amorphous insulator."]}, "run_times": ["r²SCAN and HSE06 on the channel's crystal in our DFT code (8 atoms): 8 s on 16 vCPUs (Intel Xeon).", "melt, quench and vibrations of the glass with PET-MAD, 6 runs (95 atoms): 1,257 to 1,837 s each on 4 vCPUs (AMD EPYC).", "r²SCAN relaxation of the glass in our DFT code, 6 runs (95 atoms): 198 to 1,116 s each on 16 vCPUs (Intel Xeon).", "levels of the glass in our DFT code, once with HSE06 and twice with dielectric-dependent PBE0, 6 runs (95 atoms): 333 to 996 s each on 16 vCPUs (AMD EPYC, Intel Xeon).", "melt and quench of the insulator on the channel with PET-MAD, 10 runs (265 atoms): 1,030 to 1,501 s each on 16 vCPUs (AMD EPYC).", "r²SCAN relaxation of the stack in our DFT code, 10 runs (361 atoms): 321 to 881 s each on 16 vCPUs (Intel Xeon)."]}